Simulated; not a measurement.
{"formula": "Eu2GaO3F", "space_group": "P4/nmm", "property": "Mössbauer parameters", "of": {"nucleus": "151Eu"}, "method": {"name": "r²SCAN", "program": "dft", "known_error": "In our tests its isomer shifts missed 26 measured ones by 1.3 mm/s on average, of a range of 14."}, "notes": ["The parameters are for atoms at rest. Velocities are for the γ ray of 21.54 keV. The coupling is eQVzz, for the ground level's tabulated quadrupole moment Q of +903 mb (Stone, IAEA, INDC(NDS)-0833, 2021). A site's number counts its element's sites in the structure's order.", "The isomer shift is against EuF₃, from the density at the nucleus by a straight line that is fitted to the measured shifts of 26 sites. It spreads the shifts of Eu(II) about half as widely again as they are measured. For Eu(III) it has held only in oxides and a fluoride. Beside Cl and Br, r²SCAN left that ion partly divalent, and its shift 4 mm/s too low. We haven't compared this nucleus's calculated couplings with measured ones.", "Spin–orbit coupling is left out, which can move the gradients at and beside Eu. In our tests it moved some heavy elements' by next to nothing, and Bi's in Bi₂Se₃ by over half.", "The gradients are those of the magnetic state, whose order, uneven filling of the orbitals or slight distortion can give a site a gradient or an asymmetry that the structure's symmetry forbids.", "In a metal, Eu that is really trivalent or of intermediate valence can come out too nearly divalent, with a shift that is several mm/s too low.", "The remaining notes are on the crystal's structure and ground state.", "r²SCAN can make the volume of a compound of divalent Eu 5% too small.", "r²SCAN can choose the wrong magnetic order in a metal."], "caution": "The crystal's structure or ground state is in some doubt; see the notes after the results.", "structure": {"origin_choice": 2, "cell": {"a": 3.812, "c": 13.111}, "sites": [["Eu", "2c", 0.25, 0.25, 0.1019], ["Eu", "2c", 0.25, 0.25, 0.3786], ["Ga", "2c", 0.25, 0.25, 0.7729], ["O", "2c", 0.25, 0.25, 0.9172], ["O", "4f", 0.75, 0.25, 0.2544], ["F", "2c", 0.25, 0.25, 0.5691]], "relaxed_in": "r²SCAN", "starting_structure": "a calculated one from the Open Quantum Materials Database"}, "values": {"sites": {"Eu1": {"isomer_shift_mm_per_s": -12.8, "quadrupole_coupling_mm_per_s": -11.43, "Vzz_1e21_V_per_m2": -9.09, "asymmetry": 0, "Vzz_axis": "along c (towards a neighbouring O)"}, "Eu2": {"isomer_shift_mm_per_s": -13.0, "quadrupole_coupling_mm_per_s": -17.19, "Vzz_1e21_V_per_m2": -13.7, "asymmetry": 0, "Vzz_axis": "along c (towards a neighbouring F)"}}, "mean_isomer_shift_mm_per_s": -12.9}, "ground_state": {"method": "r²SCAN", "program": "dft", "energy_above_hull_meV_per_atom": 92, "magnetic_order": "ferromagnetic", "kind_of_order_is_decided_in_this_method": false}, "notes_on_the_results": {"notes": ["No hyperfine field is given, since in our tests at Eu and Gd its contact part was 3 to 8 times the whole measured field.", "The remaining notes are on the crystal's structure and ground state.", "Going by its formulas, the lowest mixture of competing phases holds more trivalent Eu than the crystal does. r²SCAN binds that ion too weakly, and so puts the crystal too low against that mixture.", "The magnetic order is undecided, since the lowest states are too close to rank with confidence.", "r²SCAN puts europium's filled 4f states too high, which often closes a gap, and then makes its magnetic order unreliable. In that functional the crystal's electrons nearly fill whole bands, so the real one may well be a semiconductor."]}, "run_times": {"this_property": ["r²SCAN single point with electric field gradients, 2 runs (14 atoms, spin-polarised): 70 s (486 k-points) and 72 s (972 k-points) on 16 vCPUs (Intel Xeon)."]}}